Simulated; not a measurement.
{"formula": "SrAgMgF6", "space_group": "P4_2nm", "property": "refractive index and optical absorption", "method": {"name": "r²SCAN by independent particles, moved to HSE06's gap, without excitons, local fields, phonons or spin–orbit coupling", "program": "dft", "known_error": "We have no test on magnets, and in our tests on 54 other crystals with direct gaps over 1.2 eV, it missed the refractive index measured below the gap by 3% on average."}, "notes": ["The onsets share the error of HSE06's gap. We have no test on such magnets, and in our tests on 44 magnetic insulators of 3d metals HSE06 missed the measured gap by 0.7 eV on average.", "The remaining notes are on the crystal's structure and ground state.", "r²SCAN can choose the wrong magnetic order, or give one to a crystal that really has none."], "caution": "Some of these results are doubtful; see the notes after them.", "structure": {"cell": {"a": 5.027, "c": 10.463}, "sites": [["Ag", "2a", 0, 0, 0], ["Sr", "2a", 0, 0, 0.3261], ["Mg", "2a", 0, 0, 0.6641], ["F", "4c", 0.1748, 0.1748, 0.8108], ["F", "4c", 0.204, 0.204, 0.5163], ["F", "4c", 0.2255, 0.2255, 0.154]], "relaxed_in": "r²SCAN", "starting_structure": "a calculated one from the Alexandria database"}, "values": {"refractive_index_at_long_wavelengths": 1.54, "electronic_permittivity": 2.36, "refractive_index_at_589_nm": 1.58, "refractive_index_at_589_nm_by_polarisation": {"across c": 1.59, "along c": 1.55}, "birefringence_at_long_wavelengths": 0.032, "birefringence_at_589_nm": 0.048, "abbe_number": null, "onset_of_direct_absorption_at_1_per_μm_eV": 2.56, "onset_above_band_gap_eV": 0.0, "onset_of_direct_absorption_at_10_per_μm_eV": 3.2, "direct_absorption_at_589_nm_per_μm": 0, "efficiency_of_an_ideal_solar_cell_0.5_μm_thick_by_direct_absorption_percent": 4.0}, "ground_state": {"method": "r²SCAN", "program": "dft", "energy_above_hull_meV_per_atom": 119, "magnetic_order": "antiferromagnetic"}, "notes_on_the_results": {"notes": ["Every transition is moved up by 1.78 eV, which makes the least direct gap 2.56 eV, as in HSE06. That is also its band gap.", "The transition across r²SCAN's least direct gap is forbidden or nearly so: its Kane energy 2|p|²/m is under 0.01 eV. No transition at that point up to 3.0 eV higher has a mean Kane energy of 1 eV.", "The polarisations' onsets lie close together: their spread, from where one reaches 1 per μm to where all do, is 0.03 eV.", "Up to 10 eV, the mean ε₂, smoothed by 0.1 eV, has peaks of 0.97 at 3.2 eV, 0.48 at 4.1 eV, 1.1 at 5.1 eV and 2.3 at 6.0 eV.", "The mean index rises by 0.1040 from 656 to 486 nm, for an Abbe number of 5.6, which doesn't count, since the crystal absorbs at or near those wavelengths.", "Sunlight (AM1.5G) offers 5.5 mA/cm² above the band gap of 2.56 eV, of which a film 500 nm thick on a mirror, with no reflection at its front, absorbs 1.9. With only the radiative loss of a perfect absorber with that gap, a film's efficiency would be 4.0%. That is as uncertain as the absorption near the edge.", "The shift exceeds the gap that it corrects, so the strength of the absorption near the edge is uncertain. Where that absorption is strong, the index is uncertain too, even at long wavelengths. In a magnet one shift for all transitions is crude, and those within an ion's own shell, which colour many such crystals, are missing.", "The order of its spins splits polarisations that the given structure makes alike, so the spread of the onsets is unsure, and the birefringence may owe something to that order.", "The remaining notes are on the crystal's structure and ground state.", "Without a U, the gap in r²SCAN of a compound with moments on an open d shell can be several times too narrow."]}, "run_times": {"this_property": ["HSE06 single point with band energies (36 atoms, 12 k-points, bands at 5 k-points, spin-polarised): 2.0 min on 16 vCPUs (AMD EPYC).", "r²SCAN single point with independent-particle optics (36 atoms, 72 k-points, 293 bands, k·p interpolation between the k-points, spin-polarised): 3.2 min on 16 vCPUs (AMD EPYC).", "r²SCAN single point with independent-particle optics (36 atoms, 72 k-points, 1 k-point for the optics, 67 empty bands, spin-polarised): 2.6 min on 16 vCPUs (AMD EPYC).", "Together these used 2.1 vCPU-hours."]}}